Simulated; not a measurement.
{"formula": "Cu9O2(SeO3)4Cl6", "space_group": "C2/m", "property": "refractive index and optical absorption", "method": {"name": "r²SCAN by independent particles, moved to HSE06's gap, without excitons, local fields, phonons or spin–orbit coupling", "program": "dft", "known_error": "We have no test on magnets, and in our tests on 54 other crystals with direct gaps over 1.2 eV, it missed the refractive index measured below the gap by 3% on average."}, "notes": ["The onsets share the error of HSE06's gap. In our tests on nine magnetic oxides of copper, HSE06's gap was always wider than the measured one, by 1.4 eV on average.", "The remaining notes are on the crystal's structure and ground state.", "r²SCAN binds monovalent Cu in oxides too weakly against divalent Cu and the metal, by about 0.1 eV for each Cu atom in our test against measurement. So it makes Cu₂O unstable against CuO and Cu, though the real one is stable. r²SCAN binds monovalent Cu in halides too weakly against divalent Cu and the metal, by 0.3 to 0.5 eV for each Cu atom in our tests against measurement. So it makes the real CuCl, CuBr and CuI unstable, and halides with less Cu too stable.", "r²SCAN can choose the wrong magnetic order, or give one to a crystal that really has none."], "caution": "Some of these results are doubtful; see the notes after them.", "values": {"refractive_index_at_long_wavelengths": 1.95, "electronic_permittivity": 3.82, "refractive_index_at_589_nm": 2.04, "refractive_index_at_589_nm_by_polarisation": {"at 24° from c": 1.98, "along b": 2.03, "at 54° from a": 2.1}, "birefringence_at_long_wavelengths": 0.1, "birefringence_at_589_nm": 0.114, "abbe_number": 13, "onset_of_direct_absorption_at_1_per_μm_eV": 2.88, "onset_above_band_gap_eV": 0.12, "onset_of_direct_absorption_at_10_per_μm_eV": 3.42, "direct_absorption_at_589_nm_per_μm": 0, "efficiency_of_an_ideal_solar_cell_0.5_μm_thick_by_direct_absorption_percent": 4.5}, "structure": {"cell": {"a": 14.98, "b": 6.274, "c": 12.975, "beta": 119.9}, "sites": [["Cu", "2a", 0, 0, 0], ["Cu", "4f", 0.25, 0.25, 0.5], ["Cu", "4i", 0.1169, 0, 0.288], ["Cu", "4i", 0.2143, 0, 0.7639], ["Cu", "4i", 0.3802, 0, 0.4069], ["Se", "4i", 0.2485, 0, 0.1389], ["Se", "4i", 0.4619, 0, 0.7003], ["Cl", "4i", 0.0524, 0, 0.8578], ["Cl", "4i", 0.1316, 0, 0.563], ["Cl", "4i", 0.3481, 0, 0.9473], ["O", "4i", 0.1326, 0, 0.1356], ["O", "4i", 0.2595, 0, 0.4208], ["O", "4i", 0.4837, 0, 0.5825], ["O", "8j", 0.1254, 0.2975, 0.3407], ["O", "8j", 0.187, 0.3064, 0.7554]], "relaxed_in": "r²SCAN", "starting_structure": "a measured one from the Crystallography Open Database"}, "ground_state": {"method": "r²SCAN", "program": "dft", "energy_above_hull_meV_per_atom": 4, "magnetic_order": "antiferromagnetic"}, "notes_on_the_results": {"notes": ["Every transition is moved up by 2.24 eV, which makes the least direct gap 2.87 eV, as in HSE06. The band gap in HSE06 is 2.76 eV, and without phonons nothing is absorbed between the two.", "The transition across r²SCAN's least direct gap is weak: its Kane energy 2|p|²/m is 0.01 eV, as a mean over polarisations. No transition at that point up to 3.0 eV higher has a mean Kane energy of 1 eV.", "Some polarisation reaches 1 per μm at 2.87 eV, and at 3.17 eV all of them do, a spread of 0.30 eV. The first polarisation lies along a and the last along b, 90° apart. In between, the strongest absorption falls back to 1.5 per μm, at 3.03 eV.", "Up to 10 eV, the mean ε₂, smoothed by 0.1 eV, has peaks of 2.2 at 4.2 eV, 2.1 at 5.0 eV and 3.2 at 7.4 eV.", "Sunlight (AM1.5G) offers 3.4 mA/cm² above the band gap of 2.76 eV, of which a film 500 nm thick on a mirror, with no reflection at its front, absorbs 2.0 by direct transitions. With only the radiative loss of a perfect absorber with that gap, a film's efficiency would be 4.5%. That is as uncertain as the absorption near the edge.", "The shift exceeds the gap that it corrects, so the strength of the absorption near the edge is uncertain. Where that absorption is strong, the index is uncertain too, even at long wavelengths. In a magnet one shift for all transitions is crude, and those within an ion's own shell, which colour many such crystals, are missing. Local fields, which are strong in a molecule or a molecular ion, would lower the index most along its bonds, and can halve the birefringence.", "The remaining notes are on the crystal's structure and ground state.", "Without a U, the gap in r²SCAN of a compound with moments on an open d shell can be several times too narrow."]}, "run_times": {"this_property": ["HSE06 single point with band energies (66 atoms, 9 k-points, bands at 3 k-points, spin-polarised): 1.9 min on 32 vCPUs (AMD EPYC).", "r²SCAN single point with independent-particle optics (66 atoms, 48 k-points, 576 bands, k·p interpolation between the k-points, spin-polarised): 6.8 min on 16 vCPUs (AMD EPYC).", "r²SCAN single point with independent-particle optics (66 atoms, 48 k-points, 1 k-point for the optics, 86 empty bands, spin-polarised): 4.2 min on 16 vCPUs (AMD EPYC).", "Together these used 4.0 vCPU-hours."]}}